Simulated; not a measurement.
{"formula": "CaAl2O4", "space_group": "P2_1/c", "property": "point defect", "of": {"defect": "interstitial Ca"}, "method": {"name": "HSE06 supercell at one k-point, with the atoms held where r²SCAN left them after a search in PBEsol, and corrected for its size", "program": "VASP 6.6.1, with our DFT code for the band gap and the permittivities, and pydefect 0.10.1 for the correction", "known_error": "This sort of defect wasn't checked systematically, but donors' levels deeper than 0.1 eV were 0.3 eV from measured ones on average, and anion vacancies' 0.5 eV."}, "notes": ["Charges from +2 to 0 were calculated, in a supercell of 112 atoms whose images lie 11.7 Å apart. There, at one mean-value k-point, away from Γ, VASP relaxed six defect structures with PBEsol, and then, with r²SCAN, the best at each charge that the defect held. A relaxation stops, often at its first step in the second functional, once it is predicted to gain under 4 meV more in the first or 8 meV in the second, and that gain is counted. One that runs out of steps may have up to 50 meV left. The size correction (after Kumagai and Oba) uses a static permittivity of 7.9 to 11.0 by axis.", "Only its likeliest places were calculated, so a lower one may have been missed. Only the nearest neighbours are listed, so longer bonds may be left out.", "The remaining notes are on the crystal's structure and ground state.", "The measured crystal that matches it was made under high pressure, and may be only metastable at normal pressure.", "A real form can lie above another if it is made at high pressure or temperature. DFT can also misrank two forms, as r²SCAN puts rutile above anatase, and hcp Co above bcc.", "The gap in r²SCAN is typically 20 to 30% too narrow, by our tests."], "caution": "Some of these results are doubtful; see the notes after them.", "values": {"host_band_gap_eV": 6.26, "stable_charges": null, "transition_levels": [{"charges": "+2/+1", "above_valence_band_eV": null, "below_conduction_band_eV": null}, {"charges": "+1/0", "above_valence_band_eV": null, "below_conduction_band_eV": null}]}, "structure": {"cell": {"a": 7.937, "b": 8.604, "c": 10.274, "beta": 94.99}, "sites": [["Ca", "4e", 0.0008, 0.2141, 0.128], ["Ca", "4e", 0.4653, 0.2413, 0.1461], ["Al", "4e", 0.1787, 0.5559, 0.1388], ["Al", "4e", 0.2255, 0.0591, 0.3682], ["Al", "4e", 0.2934, 0.6081, 0.6162], ["Al", "4e", 0.304, 0.0976, 0.8901], ["O", "4e", 0.0212, 0.5156, 0.8301], ["O", "4e", 0.151, 0.7424, 0.0726], ["O", "4e", 0.2147, 0.0654, 0.0393], ["O", "4e", 0.23, 0.2442, 0.2921], ["O", "4e", 0.2712, 0.0777, 0.5376], ["O", "4e", 0.2844, 0.5752, 0.2974], ["O", "4e", 0.3495, 0.5665, 0.7824], ["O", "4e", 0.4886, 0.6578, 0.5612]], "relaxed_in": "r²SCAN", "starting_structure": "a measured one from the Crystallography Open Database"}, "ground_state": {"method": "r²SCAN", "program": "our DFT code", "energy_above_hull_meV_per_atom": 10, "magnetic_order": "none"}, "notes_on_the_results": {"notes": ["VASP then ran HSE06 on two of the defect's structures and on the perfect cell, with the atoms held. Those are the states that were stable in r²SCAN or might become so, and the hybrid hasn't tested any other charge. The valence-band top is the perfect cell's highest level, moved by r²SCAN's step from its k-point to the true top, and the gap of 6.3 eV is HSE06's by our DFT code.", "As the Fermi level rises through the gap, the defect's charge seems to go from +2 to +1, then 0. (+2/+1) isn't settled: at a charge of +1, the study in r²SCAN, with self-interaction taken out, traps its electron, and the hybrid binds it less than that study does, and by under 0.6 eV if at all, on a structure from that study. (+1/0) isn't settled: at a charge of +1, the study in r²SCAN, with self-interaction taken out, traps its electron, and the hybrid binds it less than that study does, and by under 0.6 eV if at all, on a structure from that study. It isn't known whether the defect can turn negative.", "Counting from the valence-band top, the study from r²SCAN's energies, in the same gap, has (+2/+1) at 5.26 eV; (+1/0) not settled. That study's energy at a charge of +1 isn't plain r²SCAN's, whose self-interaction tends to spread a carrier. The trapped electron's energy is taken from its orbital, as calculated in the same structure without that carrier. Not all of that study's levels are settled.", "At a charge of +2, it has 5 O at 2.25 to 2.46 Å.", "With self-interaction taken out, the study in r²SCAN traps an electron 1.00 eV from the conduction-band bottom, at a charge of +1. Methods can differ by half an eV or more on such a carrier, even on one structure.", "These further numbers aren't settled. A state at a charge of +1 isn't counted, since a carrier is bound less than in r²SCAN with its self-interaction taken out. If it is counted, then by HSE06's own states, at +2 and +1, (+2/+1) lies 0.37 eV below the conduction-band bottom.", "HSE06 often makes so wide a gap too narrow, by a few tenths of an eV or, in the widest, by over 2 eV, so levels may lie further from one edge or both than is given, and one just inside the true gap may be missed.", "The remaining notes are on the crystal's structure and ground state.", "The crystal lies 10 meV per atom above another structure of this formula, one from the Materials Project in space group P2_1/m."]}, "run_times": {"this_property": ["Our DFT code, r²SCAN single point (56 atoms, 18 k-points): 10 s on 16 vCPUs (AMD EPYC).", "Our DFT code, HSE06 single point with band energies (56 atoms, 8 k-points, bands at 2 k-points): 3.9 min on 16 vCPUs (AMD EPYC).", "Our DFT code, r²SCAN single point with band energies (56 atoms, 36 k-points, bands at 4 k-points): 15 s on 16 vCPUs (AMD EPYC).", "Our DFT code, r²SCAN DFPT Γ-point phonons, permittivity and Born charges with their ground state (56 atoms, 18 k-points, further k-points of its own for the field's response): 2.3 min on 16 vCPUs (AMD EPYC).", "pydefect, finite-size charge corrections, 11 runs: 2 to 5 s each on 4 vCPUs, summing to 33 s.", "Its runs, timed or not, include those on the perfect crystal, and the semilocal search for the defect's structures."]}}